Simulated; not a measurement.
{"series": "Guests put into the same voids of amorphous TiN, in which only the guest changes", "guest": "Ti", "host": "amorphous TiN", "what": "One extra Ti atom, put in turn into each cell's roomiest void and the roomiest that lies 4.5 Å or more from that, and the lowest way that was found out of the place in which it comes to rest. That can be the site of a host atom, which it has pushed away. These are single hops, often uphill or with neighbours moving too, and not a path across the film.", "method": "Plane-wave PAW DFT in our DFT code, in neutral cells at the host's own lattice, with a Gaussian smearing of 0.1 eV and no vibrational terms. r²SCAN relaxed the atoms to about 0.025 eV/Å, and ran climbing-image elastic bands to 0.06, at the one k-point (¼, ¼, ¼) and without the program's default test that a top has only one unstable direction. Its energies are single points with a search for lower electronic states, on a shifted 2×2×2 mesh, with a smooth cutoff centred on 510 eV, and are extrapolated to no smearing. PBEsol and RPBE have the same structures, scaled to the host's volume in that functional, with no relaxation or search of their own, so a very low barrier can come out negative. They start from r²SCAN's state, or for a foreign guest from V to Ni afresh, with a moment on it.", "search": "The learned potential PET-MAD-S 1.6 let the guest fall, up to six times, to any lower state that it found within 2 Å or behind a barrier under 0.3 eV. It then pulled it in up to 16 directions until it rested in a well 2 Å or more away, and relaxed up to six of those paths. r²SCAN ran up to four of the lowest. From r²SCAN's start, another learned potential then made bands to up to 32 points around the guest, and r²SCAN ran up to three of the lowest. Where r²SCAN met a lower start, both searches proposed again from there, for up to six rounds in all. r²SCAN's lowest band from the last start that moves the guest 1.8 Å or more is given, with any that ends in a well preferred.", "definitions": "The solution energy is the cell's with the guest, less the host's and that of an atom of the guest's element. Where the host relaxed to a lower state once the guest was taken out, that state is the reference (host_settled_by_eV). The barrier is the path's top over its start, and the top over the element is the sum of those two. Any settling of the glass along the path counts in its top and end. An element's reference is its crystal, relaxed in each functional: hexagonal close-packed Ti. A rate is (kT/h) exp(−barrier/kT), with that prefactor assumed, for a guest that is already at the start. It ignores the hop back, and so is no rate of diffusion. Neighbours lie within 0.45 Å of the sum of the two covalent radii. Charges and volumes are Bader's, and are null where the program warned of unstable basins at or beside the guest, and for Be, whose charges proved erratic. Moments are Hirshfeld's, and in a host that is otherwise no magnet a small one on the cell alone may be an artefact. atoms_near lists those within 3.6 Å of the guest, by their x, y and z from it in Å. band is at the one k-point, and gives each image's distance of the guest from its start in Å, and its energy in eV. Of the other bands, an unfinished one was usually stopped as too high, so its top is no saddle, and one to no well ends under 0.05 eV below its top. band's_warnings are the program's own codes. estimated_change_at_a_relaxed_volume_eV comes from the pressures and the bulk modulus, and isn't included in any value.", "lab_check": "This missed its check. It rests on three loose measurements of Cu's activation energy, with a mark of 25% on average. The last probably includes the energy of solution, and our mean top over the element is 58% under it. We found no value that we could use for amorphous Ta–N, Ta–Si–N, Ti–Si–N, W–N or a carbide. In 32 scored cases in metallic glasses the same barrier was on average 53% off, and too low in all. So these single hops' barriers and rates shouldn't be taken for those of long-range diffusion. No solution energy was checked.", "known_errors": "Sites differ, so in nitrides and carbides a case's mean solution energy has a standard error of about 0.24 eV (34% of its typical size), and its mean barrier one of 0.23 eV (18%). In other hosts those are 0.16 eV (26%) and 0.18 eV (16%). A missed path leaves a barrier too high, and a missed site leaves a solution energy too high and usually its barrier too low. A settling of the glass that no run exposed counts as binding, and leaves a solution energy too low. The later rounds of the search lowered the first round's top by over 0.1 eV in 161 of 791 voids. In 5% of hops the motion across the top is chiefly the host's, so the barrier of the guest's own step may differ. In 15 cases, a search twice as hard from another seed moved 90 solution energies by a mean of 0.24 eV (31% of their mean size): 22 down and 14 up by over 0.1 eV, and at worst by 2.0. It moved 88 barriers by a mean of 0.29 eV (22% of their mean size): 22 down and 24 up by over 0.1 eV, and at worst by 2.5. It moved those 15 cases' mean barriers by a mean of 0.16 eV (12% of their mean size). Going from the one k-point to the mesh moved 1309 barriers of voids and vacancies by a mean of 0.05 eV (5% of their mean size), and a 3×3×3 mesh then moved 16 voids' barriers by a mean of 0.02 eV (1% of their mean size). VASP's r²SCAN, on the same structures, differed from 23 barriers by a mean of 0.005 eV (0.5% of their mean size). The test of a top's order left 13 voids' barriers unchanged, 12 of them in metallic glasses. Three more, in trial cells of nitrides, gave no comparison, as the repeat found a lower start. No larger cell was tried.", "the_host": {"cells": "2 periodic cells with no surface, chosen from four or five for a low energy and no strong Bragg peak, though so small a cell can be partly ordered or demixed. Learned potentials quenched them from the melt (PET-MAD-S 1.6 at about 700 and 2000 K/ps), with springs to keep hot anions from pairing. The learned PET-MAD-S 1.6 annealed each briefly and kept whichever of 340 or more local disturbances, swaps of unlike atoms among them, lowered it, and r²SCAN relaxed it to about zero stress. Such a glass can still settle further, and a deposited film can be more porous, less pure or crystalline.", "atoms_in_a_cell": {"N": 60, "Ti": 60}, "in_r²SCAN_without_spin": {"density_g_cm3": 4.77, "one_cell's_rough_bulk_modulus_GPa": 200, "states_at_the_Fermi_level_per_eV_and_atom": 0.4, "mean_Bader_charges_e": {"N": -1.73, "Ti": 1.73}}}, "over_the_voids": {"solution_energy_eV": {"count": 4, "mean": {"r²SCAN": -0.95, "PBEsol": -1.3, "RPBE": -0.75}, "r²SCAN's_range": [-1.6, -0.15], "r²SCAN's_standard_error": 0.3, "methods'_agreement_beyond_0.05_eV": {"on_each_member's_sign": {"agree": 4, "disagree": 0}, "on_each_pair's_order": {"agree": 5, "disagree": 0, "too_close_to_tell": 1}}}, "barrier_eV": {"count": 4, "mean": {"r²SCAN": 1.92, "PBEsol": 1.75, "RPBE": 1.74}, "r²SCAN's_range": [1.43, 2.41], "r²SCAN's_standard_error": 0.27, "methods'_agreement_beyond_0.05_eV": {"on_each_member's_sign": {"agree": 4, "disagree": 0}, "on_each_pair's_order": {"agree": 4, "disagree": 0, "too_close_to_tell": 2}}}, "top_over_the_element_eV": {"count": 4, "mean": {"r²SCAN": 0.97, "PBEsol": 0.45, "RPBE": 0.98}, "r²SCAN's_range": [0.51, 1.3], "r²SCAN's_standard_error": 0.2, "methods'_agreement_beyond_0.05_eV": {"on_each_member's_sign": {"agree": 3, "disagree": 1}, "on_each_pair's_order": {"agree": 5, "disagree": 0, "too_close_to_tell": 1}}}}, "voids": [{"cell": 1, "solution_energy_eV": {"r²SCAN": -1.12, "PBEsol": -1.36, "RPBE": -0.93}, "barrier_eV": {"r²SCAN": 2.41, "PBEsol": 2.4, "RPBE": 2.21}, "top_over_the_element_eV": {"r²SCAN": 1.29, "PBEsol": 1.04, "RPBE": 1.27}, "end_over_start_eV": {"r²SCAN": 2.21, "PBEsol": 2.31, "RPBE": 2.03}, "log10_of_the_hop's_rate_per_s": {"100 °C": {"r²SCAN": -19.7, "PBEsol": -19.6, "RPBE": -16.9, "spread": 2.8}, "400 °C": {"r²SCAN": -4.9, "PBEsol": -4.9, "RPBE": -3.4, "spread": 1.5}}, "in_r²SCAN": {"start's_distance_from_the_void_Å": 0.6, "at_the_start": {"neighbours": {"N": {"count": 5, "shortest_Å": 1.95, "mean_Å": 2.1}, "Ti": {"count": 11, "shortest_Å": 2.54, "mean_Å": 3.0}}, "charge_e": 1.44, "volume_Å³": 9.3, "moment_μB": 0.0, "atoms_near": "N -0.34 -1.91 0.13; N -1.68 0.38 1.17; N 1.52 0.06 -1.44; N 1.47 -0.29 1.50; N -1.51 0.71 -1.53; Ti -1.30 2.17 0.18; Ti -1.81 -1.59 -1.27; Ti 1.17 -2.04 -1.45; Ti 2.81 -0.26 0.10; Ti 1.41 1.66 1.86; Ti -1.48 -1.50 1.97; Ti 1.25 -2.26 1.44; Ti 1.57 2.21 -1.26; N -0.58 -1.67 -2.87; Ti -3.34 0.56 -0.37; Ti -1.33 1.29 2.89; N 3.03 1.64 0.44; N -0.53 2.93 1.95; N -0.33 3.44 -1.00"}, "host_atoms_displaced_over_1_Å_at_the_start": {"N": 1}, "rise_in_the_cell's_pressure_on_insertion_GPa": 1.55, "estimated_change_at_a_relaxed_volume_eV": {"solution_energy": -0.05, "barrier": -0.06}, "at_the_top": {"neighbours": {"N": {"count": 4, "shortest_Å": 1.88, "mean_Å": 1.98}, "Ti": {"count": 8, "shortest_Å": 2.47, "mean_Å": 2.79}}, "charge_e": null, "moment_μB": 0.0, "atoms_near": "N 1.69 -0.47 0.67; N -1.86 0.45 0.07; N 0.52 1.10 -1.56; N -0.48 -1.93 -0.80; Ti 1.03 -0.86 -2.07; Ti 1.80 1.74 0.82; Ti -1.15 1.46 1.93; Ti -1.88 -0.57 -1.84; Ti 1.16 -2.46 0.56; Ti -1.77 -1.99 1.03; Ti -1.22 2.34 -1.15; N -0.21 2.82 0.76; N -0.14 -2.41 2.17; Ti 3.24 -0.42 -0.66; N -1.79 -0.28 2.80"}, "moving_most_across_the_top": "N, 1.9 Å from the guest", "at_the_end": {"neighbours": {"N": {"count": 4, "shortest_Å": 1.85, "mean_Å": 1.99}, "Ti": {"count": 9, "shortest_Å": 2.42, "mean_Å": 2.95}}, "charge_e": 1.46, "volume_Å³": 9.3, "moment_μB": 0.0}, "jump_Å": 2.0, "neighbours_left_behind": 8, "other_atoms_that_moved_over_1_Å": ["N 1.1"], "band": [[0.0, 0.0], [0.0, 0.04], [0.2, 0.25], [0.5, 0.41], [0.8, 0.67], [1.2, 1.22], [1.7, 2.06], [2.0, 2.44], [2.0, 2.38], [2.0, 2.29]], "band's_warnings": ["neb_end_point"], "other_bands'_tops_eV": ["2.44", "2.86 (unfinished)", "4.45 (unfinished)", "4.90 (unfinished)"], "moved_with_spin": false, "rise_in_the_cell's_pressure_from_start_to_top_GPa": 0.83}}, {"cell": 1, "barrier_eV": {"r²SCAN": 1.45, "PBEsol": 1.45, "RPBE": 1.38}, "end_over_start_eV": {"r²SCAN": 1.26, "PBEsol": 1.29, "RPBE": 1.17}, "log10_of_the_hop's_rate_per_s": {"100 °C": {"r²SCAN": -6.8, "PBEsol": -6.7, "RPBE": -5.7, "spread": 1.1}, "400 °C": {"r²SCAN": 2.3, "PBEsol": 2.3, "RPBE": 2.8, "spread": 0.5}}, "in_r²SCAN": {"start's_distance_from_the_void_Å": 1.1, "at_the_start": {"neighbours": {"N": {"count": 6, "shortest_Å": 1.96, "mean_Å": 2.2}, "Ti": {"count": 8, "shortest_Å": 2.65, "mean_Å": 2.91}}, "charge_e": 1.71, "volume_Å³": 8.6, "moment_μB": 0.0, "atoms_near": "N -1.63 0.09 1.07; N 1.78 0.07 -1.22; N -0.37 -2.09 -0.44; N -1.27 0.53 -1.68; N 0.60 2.13 0.69; N 1.55 -0.52 1.77; Ti 1.00 -2.27 0.93; Ti 2.40 1.13 0.73; Ti -1.26 2.04 1.36; Ti 0.39 0.41 -2.70; Ti -1.62 -1.50 -1.98; Ti 1.24 -2.12 -1.86; Ti -2.97 0.56 -0.59; Ti -0.98 2.59 -1.60; N -2.46 2.62 -0.14"}, "host_atoms_displaced_over_1_Å_at_the_start": {"Ti": 1}, "rise_in_the_cell's_pressure_on_insertion_GPa": 1.28, "estimated_change_at_a_relaxed_volume_eV": {"solution_energy": -0.03, "barrier": 0.0}, "at_the_top": {"neighbours": {"N": {"count": 5, "shortest_Å": 1.94, "mean_Å": 2.19}, "Ti": {"count": 10, "shortest_Å": 2.48, "mean_Å": 3.06}}, "charge_e": 1.53, "volume_Å³": 9.6, "moment_μB": 0.0}, "moving_most_across_the_top": "the guest", "at_the_end": {"neighbours": {"N": {"count": 4, "shortest_Å": 1.95, "mean_Å": 2.01}, "Ti": {"count": 9, "shortest_Å": 2.45, "mean_Å": 3.0}}, "charge_e": 1.54, "volume_Å³": 9.9, "moment_μB": 0.0}, "jump_Å": 2.6, "neighbours_left_behind": 9, "other_atoms_that_moved_over_1_Å": ["Ti 2.3", "Ti 1.1"], "band": [[0.0, 0.0], [0.4, 0.64], [0.7, 1.31], [0.7, 0.53], [0.8, 0.82], [0.9, 0.82], [1.0, 1.05], [0.9, 0.82], [1.4, 1.32], [1.9, 1.42], [2.6, 1.31]], "other_bands'_tops_eV": ["2.25", "2.25", "2.25", "2.25 (unfinished)", "3.23 (unfinished)"], "moved_with_spin": false, "rise_in_the_cell's_pressure_from_start_to_top_GPa": 0.06}}, {"cell": 2, "solution_energy_eV": {"r²SCAN": -1.6, "PBEsol": -1.81, "RPBE": -1.21}, "barrier_eV": {"r²SCAN": 2.37, "PBEsol": 2.06, "RPBE": 1.99}, "top_over_the_element_eV": {"r²SCAN": 0.77, "PBEsol": 0.26, "RPBE": 0.78}, "end_over_start_eV": {"r²SCAN": 2.24, "PBEsol": 1.82, "RPBE": 1.73}, "log10_of_the_hop's_rate_per_s": {"100 °C": {"r²SCAN": -19.2, "PBEsol": -15.0, "RPBE": -14.0, "spread": 5.2}, "400 °C": {"r²SCAN": -4.6, "PBEsol": -2.3, "RPBE": -1.7, "spread": 2.9}}, "in_r²SCAN": {"start's_distance_from_the_void_Å": 0.7, "at_the_start": {"neighbours": {"N": {"count": 5, "shortest_Å": 1.95, "mean_Å": 2.2}, "Ti": {"count": 12, "shortest_Å": 2.66, "mean_Å": 3.08}}, "charge_e": 1.47, "volume_Å³": 10.2, "moment_μB": 0.0, "cell's_moment_μB": 0.7, "atoms_near": "N 1.88 -0.41 -0.32; N -0.04 1.68 -1.45; N 0.55 1.78 1.22; N -1.62 -1.51 0.47; N -0.58 -1.26 -1.90; Ti -1.70 2.02 -0.29; Ti -2.45 -0.63 -1.21; Ti 1.34 -1.98 -1.75; Ti 0.08 0.38 -2.94; Ti -0.55 1.05 2.74; Ti -0.77 -1.94 2.14; Ti 2.71 0.76 1.18; Ti 1.27 2.76 -0.35; Ti 2.33 -2.08 0.80; Ti -2.87 -0.12 1.56; N -2.22 1.69 1.71; N 0.82 -3.30 -0.25; Ti -1.21 -3.12 -0.96; Ti 3.05 0.57 -1.72"}, "host_atoms_displaced_over_1_Å_at_the_start": {}, "rise_in_the_cell's_pressure_on_insertion_GPa": 0.52, "estimated_change_at_a_relaxed_volume_eV": {"solution_energy": 0.0, "barrier": -0.1}, "at_the_top": {"neighbours": {"N": {"count": 4, "shortest_Å": 2.02, "mean_Å": 2.05}, "Ti": {"count": 10, "shortest_Å": 2.53, "mean_Å": 3.03}}, "charge_e": 1.57, "volume_Å³": 9.7, "moment_μB": 0.0, "atoms_near": "N -2.00 0.01 0.28; N 0.18 -2.01 -0.26; N 0.26 1.78 0.95; N 1.15 0.92 -1.52; Ti 1.26 -1.01 -1.94; Ti -1.15 0.89 2.13; Ti -1.76 -1.94 0.75; Ti 0.34 2.64 -0.80; N -0.70 -0.79 -2.58; Ti 1.73 1.18 2.13; N 2.35 -0.90 1.80; Ti -2.51 -0.52 -1.82; N -1.37 2.29 -1.72; Ti -0.35 1.10 -3.06; Ti -2.71 1.88 -0.09; Ti -0.91 -2.84 -1.79; Ti 1.87 -3.00 0.17"}, "moving_most_across_the_top": "the guest", "at_the_end": {"neighbours": {"N": {"count": 5, "shortest_Å": 2.02, "mean_Å": 2.11}, "Ti": {"count": 9, "shortest_Å": 2.46, "mean_Å": 2.91}}, "charge_e": 1.58, "volume_Å³": 9.1, "moment_μB": 0.0}, "jump_Å": 2.75, "neighbours_left_behind": 11, "other_atoms_that_moved_over_1_Å": ["N 1.3", "Ti 1.1", "Ti 1.0"], "band": [[0.0, 0.0], [0.1, 0.0], [0.2, 0.5], [0.2, 0.84], [0.4, 0.95], [0.5, 1.63], [1.4, 1.78], [1.7, 1.6], [1.7, 1.8], [2.4, 2.56], [2.8, 2.41]], "other_bands'_tops_eV": ["2.62", "2.63", "2.99 (unfinished)"], "proposed_paths_that_gave_no_band": 1, "moved_with_spin": false, "rise_in_the_cell's_pressure_from_start_to_top_GPa": 1.84}}, {"cell": 2, "solution_energy_eV": {"r²SCAN": -0.92, "PBEsol": -1.34, "RPBE": -0.8}, "barrier_eV": {"r²SCAN": 1.43, "PBEsol": 1.08, "RPBE": 1.37}, "top_over_the_element_eV": {"r²SCAN": 0.51, "PBEsol": -0.26, "RPBE": 0.57}, "end_over_start_eV": {"r²SCAN": 0.91, "PBEsol": 0.67, "RPBE": 0.97}, "log10_of_the_hop's_rate_per_s": {"100 °C": {"r²SCAN": -6.4, "PBEsol": -1.7, "RPBE": -5.6, "spread": 4.7}, "400 °C": {"r²SCAN": 2.5, "PBEsol": 5.1, "RPBE": 2.9, "spread": 2.6}}, "in_r²SCAN": {"start's_distance_from_the_void_Å": 1.6, "at_the_start": {"neighbours": {"N": {"count": 5, "shortest_Å": 2.0, "mean_Å": 2.07}, "Ti": {"count": 9, "shortest_Å": 2.76, "mean_Å": 2.84}}, "charge_e": 1.53, "volume_Å³": 8.9, "moment_μB": 0.0, "atoms_near": "N 1.89 0.66 -0.14; N -0.96 0.09 1.79; N -1.67 -0.62 -1.02; N -0.24 2.02 -0.28; N 0.78 -1.61 -1.25; Ti -0.49 -0.69 -2.63; Ti 2.27 -1.57 0.17; Ti -0.74 -2.65 -0.46; Ti -1.56 1.97 1.26; Ti 1.16 1.84 -1.79; Ti -0.22 -1.72 2.23; Ti -2.72 -0.37 0.74; Ti 1.28 2.31 1.21; Ti -1.73 1.88 -1.71; N -0.40 1.21 -3.06; N 1.71 0.99 2.68; N -3.14 1.52 0.06; N 1.68 -2.33 2.02"}, "host_atoms_displaced_over_1_Å_at_the_start": {"Ti": 1}, "rise_in_the_cell's_pressure_on_insertion_GPa": 1.79, "estimated_change_at_a_relaxed_volume_eV": {"solution_energy": -0.06, "barrier": 0.05}, "at_the_top": {"neighbours": {"N": {"count": 5, "shortest_Å": 2.02, "mean_Å": 2.13}, "Ti": {"count": 9, "shortest_Å": 2.56, "mean_Å": 2.94}}, "charge_e": 1.66, "volume_Å³": 9.1, "moment_μB": 0.0, "atoms_near": "N 1.55 0.57 1.17; N -1.82 -0.94 0.08; N -0.64 1.18 -1.69; N -0.74 1.87 0.85; N 0.81 -2.07 0.17; Ti -1.58 -0.55 -1.93; Ti 0.20 1.17 2.48; Ti 0.45 2.60 -0.84; Ti -0.98 -2.63 0.63; N 2.05 0.01 -2.03; Ti 2.01 -1.44 1.57; Ti -2.22 1.95 -0.56; Ti 1.74 -1.94 -1.57; Ti 3.02 0.55 -0.22; N -0.30 -1.91 -2.82; N -1.44 0.17 3.16; Ti -2.80 -0.71 1.96"}, "moving_most_across_the_top": "Ti, 2.7 Å from the guest", "at_the_end": {"neighbours": {"N": {"count": 6, "shortest_Å": 2.04, "mean_Å": 2.2}, "Ti": {"count": 9, "shortest_Å": 2.5, "mean_Å": 2.9}}, "charge_e": 1.65, "volume_Å³": 8.2, "moment_μB": 0.0}, "jump_Å": 2.02, "neighbours_left_behind": 5, "other_atoms_that_moved_over_1_Å": ["Ti 1.9", "Ti 1.1"], "band": [[0.0, 0.0], [0.2, 0.46], [0.3, 0.52], [0.4, 0.68], [0.8, 0.95], [1.2, 1.38], [2.0, 0.79]], "other_bands'_tops_eV": ["1.51 (unfinished)", "3.16 (unfinished)", "4.35 (unfinished)", "5.38 (unfinished)"], "moved_with_spin": false, "rise_in_the_cell's_pressure_from_start_to_top_GPa": -1.11}}], "run_times": ["a search for paths on the learned potential PET-MAD-S 1.6 (121 atoms): 5,769 s on 16 vCPUs (AMD EPYC).", "r²SCAN relaxations and elastic bands in our DFT code, for a guest in a void, 9 runs (121 atoms): 41 to 91 s each on one H200.", "searches for saddles and their ends with a learned potential, and not DFT, 5 runs (121 atoms): 46 to 129 s each on one shared H100.", "searches for lower electronic states, and single points in r²SCAN, PBEsol and RPBE, in our DFT code, 3 runs (120 to 121 atoms): 33 to 90 s each on one H200.", "a search for paths on the learned potential PET-MAD-S 1.6 (121 atoms): 1,179 s on 4 vCPUs (AMD EPYC).", "r²SCAN relaxations and elastic bands in our DFT code, for a guest in a void (121 atoms): 50 s on one H100.", "searches for lower electronic states, and single points in r²SCAN, PBEsol and RPBE, in our DFT code (121 atoms): 100 s on one H100.", "searches for lower electronic states, and single points in r²SCAN, PBEsol and RPBE, in our DFT code, 2 runs (121 atoms): 2,147 to 2,608 s each on 16 vCPUs (AMD EPYC).", "r²SCAN relaxation of an element's crystal in our DFT code (2 atoms): 12 s on 8 vCPUs (AMD EPYC).", "PBEsol relaxation of an element's crystal in our DFT code (2 atoms): 8 s on 8 vCPUs (AMD EPYC).", "RPBE relaxation of an element's crystal in our DFT code (2 atoms): 8 s on 8 vCPUs (AMD EPYC)."]}